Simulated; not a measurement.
{"formula": "Fe3Ni3B2", "space_group": "P2_1", "property": "orbital make-up of the electronic states", "method": {"name": "r²SCAN, with Löwdin's projections of the states", "program": "our DFT code", "known_error": "In our tests on 61 crystals, our DFT code and VASP agreed within 0.05 eV on a centre and 1 point on a share nine times in ten, but another choice of orbitals often changes a share by 10 to 60% of itself, and typically moves a centre by 0.1 eV, or by 0.3 for an early metal's d and 0.7 for a metal's p."}, "notes": ["Our DFT code projects the states on free atoms' orbitals, made orthogonal by Löwdin's method, and our own script averages over energy, so counts and shares are approximate.", "A shell's centre is the mean energy of the middle 80% of its filled states, over all its element's atoms, and its marks are the means around their 10% and 90% points. Its count includes its share of the bonds, so a formally empty shell has one too.", "Energies are from the Fermi level, and states are counted down to −12 eV, or −17 for B 2p. A shell may have gaps between its marks, so its centre is a mean and needn't be a level. Weight in a distant band can pull a mark far out, and the centre too.", "Densities of states are of both spins, and are converged to about 5%, except beside narrow peaks and in dips. Those at the Fermi level are averaged over about 0.1 eV, so beside a steep edge they take in its tail.", "The rest of the states lies in shells that aren't named, such as most elements' outer s, or in no orbital, as between the atoms. Most metals' empty p shells aren't projected on, so their neighbours' counts and shares take in part of that weight.", "The remaining notes are on the crystal's structure and ground state.", "r²SCAN puts the magnetic metals Cr, Fe and Co too low in energy beside many of their compounds, so one that has been made can seem unstable, most of all where that element is among its competing phases.", "r²SCAN can give a metal moments that are too large, or that the real one lacks, and can choose the wrong order."], "structure": {"cell": {"a": 4.454, "b": 5.247, "c": 6.586, "beta": 89.71}, "sites": [["Fe", "2a", 0.0979, 0.0015, 0.1897], ["Fe", "2a", 0.0991, 0, 0.812], ["Fe", "2a", 0.4003, 0.3575, 0.306], ["Ni", "2a", 0.1195, 0.7043, 0.4973], ["Ni", "2a", 0.3836, 0.654, 0.003], ["Ni", "2a", 0.4053, 0.3643, 0.6832], ["B", "2a", 0.205, 0.3059, 0.9946], ["B", "2a", 0.2995, 0.0582, 0.506]], "relaxed_in": "r²SCAN", "starting_structure": "a calculated one from the Materials Project"}, "values": {"filled_shells": {"Fe 3d": {"electrons_per_atom": 6.7, "centre_eV": -2.91, "lower_mark_eV": -5.3, "upper_mark_eV": -0.8}, "Ni 3d": {"electrons_per_atom": 8.8, "centre_eV": -2.42, "lower_mark_eV": -4.5, "upper_mark_eV": -0.9}, "B 2p": {"electrons_per_atom": 2.9, "centre_eV": -4.69, "lower_mark_eV": -6.8, "upper_mark_eV": -1.7}}, "states_at_the_fermi_level_per_eV_per_atom": 0.56, "mean_states_per_eV_per_atom_in_ranges_from_the_fermi_level": {"−1.5 to 0 eV": 1.01, "−0.3 to 0 eV": 0.61, "0 to 0.3 eV": 0.5, "0 to 1.5 eV": 0.61}, "shares_at_the_fermi_level_percent": {"Fe 3d": 44, "Ni 3d": 39, "B 2p": 10, "the rest": 8}, "states_at_the_fermi_level_per_eV_per_atom_of_its_element": {"Fe 3d": 0.65, "Ni 3d": 0.57, "B 2p": 0.21}}, "ground_state": {"method": "r²SCAN", "program": "our DFT code", "energy_above_hull_meV_per_atom": 66, "magnetic_order": "ferromagnetic"}, "notes_on_the_results": {"notes": ["Within 1.5 eV of the Fermi level the density of states, per eV and atom and averaged over about 0.1 eV, is highest (1.83) at −1.45 eV. Within 1.5 eV of the Fermi level it is lowest (0.47) at +0.15 eV."]}, "run_times": {"this_property": ["Our DFT code, r²SCAN single point with density of states (16 atoms, 336 k-points, 1,950-point k-mesh for the density of states, spin-polarised): 4.4 min on 16 vCPUs (AMD EPYC)."]}}